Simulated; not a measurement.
{"material": "amorphous Ti₀.₈Zr₀.₂O₁.₂₂N₀.₅₂ on 4H-SiC", "family": "amorphous insulators on GaN and silicon carbide", "design": {"channel": "4H-SiC", "host": "Ti", "guest": "Zr", "share": 0.2, "nitrogen": 0.3}, "what": "one periodic stack of amorphous Ti₀.₈Zr₀.₂O₁.₂₂N₀.₅₂ and 4H-SiC(0001), with two interfaces", "formula": "Ti29Zr7C120H24N22O51Si120", "method": "Quenched from the melt with the learned potential PET-MAD, and partly relaxed in r²SCAN with the channel's inner planes held. The barriers use this stack's line-up, HSE06 edges for the channel, and dielectric-dependent PBE0 edges for the vibrating glass. The channel is two mirrored halves, whose backs are capped with hydrogen and face each other across a gap.", "check_against_measurements": {"summary": "Barriers for holes were compared with 18 photoemission values from three groups, mostly of simple oxides on GaN. A change of insulator within one group's values was 0.63 eV off, against 1.03 eV for predicting no change, but among the metal oxides alone it was hardly better than predicting no change. Barriers for electrons failed the same check (1.6 eV off, no better than no change), and oxynitrides, the interface's own dipole and the other properties are unchecked.", "properties": {"barrier for holes": {"bar": "missed, with an error in a change of 0.63 eV, where 0.5 was allowed and predicting no change gives 1.03", "least_change_taken_as_resolved": "0.65 eV"}}, "failed": {"barrier for electrons": "an error in a change of 1.63 eV, against a bar of 0.50 and 1.60 for predicting no change"}}, "known_limit": "Against 12 measured cases on GaN and SiC, ten of this method's conduction edges were within about 0.8 eV, as often high as low. MgO's was about 3 eV too low, and that of an oxide of Al and Ti 1.5 eV too high. So a change in the barrier for electrons between insulators was no better than predicting none.", "caveats": ["By our own rule, a cell is partly crystallised if its cations' strongest Bragg peak is over half a perfect crystal's. Glassy ones have 0.15 to 0.4 of it, and some lie between.", "The hybrid's gaps of these glasses can miss those of real films by about 2 eV either way. Silica's is 9.9 eV against a measured 8.9 (Afanas'ev and Stesmans, 2000), and MgO's barriers on GaN are 2.3 eV for holes and 0.1 for electrons, against a measured 1.2 and 2.8 (Supardan and colleagues, 2019)."], "quench_ps": 13.8, "partly_crystallised": false, "strongest_bragg_peak_of_the_cations": 0.304, "barriers_ev": {"electrons": -0.657, "holes": 0.779}, "r2scan_gap_at_one_k_point_ev": 1.484, "largest_force_left_ev_angstrom": 0.099, "structure_from_learned_potential": {"lattice_angstrom": [[9.228, 5.328, 0.0], [-9.228, 5.328, 0.0], [0.0, 0.0, 43.076]], "sites_fractional": [["Si", 0.9976, 0.5014, 0.6355], ["Si", 0.1638, 0.8336, 0.6357], ["Si", 0.9983, 0.9982, 0.6362], ["Si", 0.1667, 0.3375, 0.6372], ["Si", 0.334, 0.6675, 0.6353], ["Si", 0.3393, 0.1739, 0.6394], ["Si", 0.5016, 0.5044, 0.634], ["Si", 0.6671, 0.8354, 0.6355], ["Si", 0.4988, 0.9961, 0.6375], ["Si", 0.6685, 0.3373, 0.6371], ["Si", 0.8318, 0.6684, 0.6341], ["Si", 0.8338, 0.1657, 0.6364], ["C", 0.1665, 0.6675, 0.6216], ["C", 0.334, 0.003, 0.6236], ["C", 0.1682, 0.1684, 0.624], ["C", 0.3321, 0.5007, 0.621], ["C", 0.5, 0.8331, 0.6211], ["C", 0.5018, 0.3352, 0.6218], ["C", 0.6676, 0.6705, 0.62], ["C", 0.8339, 0.0006, 0.6211], ["C", 0.6656, 0.1669, 0.6232], ["C", 0.8327, 0.5012, 0.6211], ["C", 0.9994, 0.8345, 0.6205], ["C", 0.9993, 0.3346, 0.6219], ["Si", 0.1666, 0.6668, 0.5777], ["Si", 0.3337, 0.0011, 0.5787], ["Si", 0.1673, 0.1671, 0.5788], ["Si", 0.3328, 0.5, 0.5775], ["Si", 0.5, 0.8333, 0.5776], ["Si", 0.5001, 0.333, 0.578], ["Si", 0.6669, 0.6677, 0.577], ["Si", 0.8335, 0.9999, 0.5776], ["Si", 0.6662, 0.1666, 0.5785], ["Si", 0.8329, 0.4998, 0.5775], ["Si", 0.9998, 0.8337, 0.5773], ["Si", 0.9999, 0.3333, 0.578], ["C", 0.1667, 0.5, 0.5632], ["C", 0.3333, 0.8333, 0.5632], ["C", 0.1667, 1.0, 0.5632], ["C", 0.3333, 0.3333, 0.5632], ["C", 0.5, 0.6667, 0.5632], ["C", 0.5, 0.1667, 0.5632], ["C", 0.6667, 0.5, 0.5632], ["C", 0.8333, 0.8333, 0.5632], ["C", 0.6667, 1.0, 0.5632], ["C", 0.8333, 0.3333, 0.5632], ["C", 0.0, 0.6667, 0.5632], ["C", 0.0, 0.1667, 0.5632], ["Si", 0.1667, 0.5, 0.5193], ["Si", 0.3333, 0.8333, 0.5193], ["Si", 0.1667, 1.0, 0.5193], ["Si", 0.3333, 0.3333, 0.5193], ["Si", 0.5, 0.6667, 0.5193], ["Si", 0.5, 0.1667, 0.5193], ["Si", 0.6667, 0.5, 0.5193], ["Si", 0.8333, 0.8333, 0.5193], ["Si", 0.6667, 1.0, 0.5193], ["Si", 0.8333, 0.3333, 0.5193], ["Si", 0.0, 0.6667, 0.5193], ["Si", 0.0, 0.1667, 0.5193], ["C", 0.1667, 0.6667, 0.5046], ["C", 0.3333, 0.0, 0.5046], ["C", 0.1667, 0.1667, 0.5046], ["C", 0.3333, 0.5, 0.5046], ["C", 0.5, 0.8333, 0.5046], ["C", 0.5, 0.3333, 0.5046], ["C", 0.6667, 0.6667, 0.5046], ["C", 0.8333, 0.0, 0.5046], ["C", 0.6667, 0.1667, 0.5046], ["C", 0.8333, 0.5, 0.5046], ["C", 0.0, 0.8333, 0.5046], ["C", 0.0, 0.3333, 0.5046], ["Si", 0.1667, 0.6667, 0.4608], ["Si", 0.3333, 0.0, 0.4608], ["Si", 0.1667, 0.1667, 0.4608], ["Si", 0.3333, 0.5, 0.4608], ["Si", 0.5, 0.8333, 0.4608], ["Si", 0.5, 0.3333, 0.4608], ["Si", 0.6667, 0.6667, 0.4608], ["Si", 0.8333, 0.0, 0.4608], ["Si", 0.6667, 0.1667, 0.4608], ["Si", 0.8333, 0.5, 0.4608], ["Si", 0.0, 0.8333, 0.4608], ["Si", 0.0, 0.3333, 0.4608], ["C", 1.0, 0.5, 0.4463], ["C", 0.1667, 0.8333, 0.4463], ["C", 0.0, 0.0, 0.4463], ["C", 0.1667, 0.3333, 0.4463], ["C", 0.3333, 0.6667, 0.4463], ["C", 0.3333, 0.1667, 0.4463], ["C", 0.5, 0.5, 0.4463], ["C", 0.6667, 0.8333, 0.4463], ["C", 0.5, 1.0, 0.4463], ["C", 0.6667, 0.3333, 0.4463], ["C", 0.8333, 0.6667, 0.4463], ["C", 0.8333, 0.1667, 0.4463], ["Si", 1.0, 0.5, 0.4024], ["Si", 0.1667, 0.8333, 0.4024], ["Si", 0.0, 0.0, 0.4024], ["Si", 0.1667, 0.3333, 0.4024], ["Si", 0.3333, 0.6667, 0.4024], ["Si", 0.3333, 0.1667, 0.4024], ["Si", 0.5, 0.5, 0.4024], ["Si", 0.6667, 0.8333, 0.4024], ["Si", 0.5, 1.0, 0.4024], ["Si", 0.6667, 0.3333, 0.4024], ["Si", 0.8333, 0.6667, 0.4024], ["Si", 0.8333, 0.1667, 0.4024], ["C", 0.1667, 0.6667, 0.3877], ["C", 0.3333, 0.0, 0.3877], ["C", 0.1667, 0.1667, 0.3877], ["C", 0.3333, 0.5, 0.3877], ["C", 0.5, 0.8333, 0.3877], ["C", 0.5, 0.3333, 0.3877], ["C", 0.6667, 0.6667, 0.3877], ["C", 0.8333, 0.0, 0.3877], ["C", 0.6667, 0.1667, 0.3877], ["C", 0.8333, 0.5, 0.3877], ["C", 0.0, 0.8333, 0.3877], ["C", 0.0, 0.3333, 0.3877], ["H", 0.1667, 0.6667, 0.3629], ["H", 0.3333, 0.0, 0.3629], ["H", 0.1667, 0.1667, 0.3629], ["H", 0.3333, 0.5, 0.3629], ["H", 0.5, 0.8333, 0.3629], ["H", 0.5, 0.3333, 0.3629], ["H", 0.6667, 0.6667, 0.3629], ["H", 0.8333, 0.0, 0.3629], ["H", 0.6667, 0.1667, 0.3629], ["H", 0.8333, 0.5, 0.3629], ["H", 0.0, 0.8333, 0.3629], ["H", 0.0, 0.3333, 0.3629], ["Si", 0.9985, 0.5009, 0.0006], ["Si", 0.1659, 0.8361, 0.0003], ["Si", 0.0036, 0.0012, 0.0001], ["Si", 0.1675, 0.3372, 0.9999], ["Si", 0.3343, 0.6712, 0.9993], ["Si", 0.3325, 0.1666, 0.9999], ["Si", 0.4986, 0.5015, 0.9985], ["Si", 0.6695, 0.8353, 0.9984], ["Si", 0.502, 0.0041, 0.9983], ["Si", 0.6655, 0.3349, 0.0002], ["Si", 0.8312, 0.6677, 0.9989], ["Si", 0.8361, 0.1679, 0.998], ["C", 0.1664, 0.6681, 0.0143], ["C", 0.3348, 0.0008, 0.0145], ["C", 0.1674, 0.1692, 0.0143], ["C", 0.3341, 0.5039, 0.014], ["C", 0.5024, 0.8372, 0.0132], ["C", 0.4983, 0.335, 0.0143], ["C", 0.6656, 0.6676, 0.0139], ["C", 0.8355, 0.0012, 0.0136], ["C", 0.6686, 0.168, 0.0137], ["C", 0.8326, 0.5021, 0.0141], ["C", 0.9984, 0.8332, 0.0146], ["C", 0.9996, 0.3346, 0.0143], ["Si", 0.1668, 0.6668, 0.0584], ["Si", 0.3341, 0.0002, 0.0583], ["Si", 0.1668, 0.1671, 0.0583], ["Si", 0.3338, 0.5009, 0.0581], ["Si", 0.5005, 0.8342, 0.0578], ["Si", 0.4996, 0.3338, 0.0581], ["Si", 0.6663, 0.6668, 0.0579], ["Si", 0.8336, 0.0001, 0.0579], ["Si", 0.6669, 0.1665, 0.0579], ["Si", 0.8331, 0.5004, 0.0583], ["Si", 0.9994, 0.8331, 0.0584], ["Si", 0.9996, 0.3333, 0.0583], ["C", 0.1667, 0.5, 0.0729], ["C", 0.3333, 0.8333, 0.0729], ["C", 0.1667, 1.0, 0.0729], ["C", 0.3333, 0.3333, 0.0729], ["C", 0.5, 0.6667, 0.0729], ["C", 0.5, 0.1667, 0.0729], ["C", 0.6667, 0.5, 0.0729], ["C", 0.8333, 0.8333, 0.0729], ["C", 0.6667, 1.0, 0.0729], ["C", 0.8333, 0.3333, 0.0729], ["C", 0.0, 0.6667, 0.0729], ["C", 0.0, 0.1667, 0.0729], ["Si", 0.1667, 0.5, 0.1169], ["Si", 0.3333, 0.8333, 0.1169], ["Si", 0.1667, 1.0, 0.1169], ["Si", 0.3333, 0.3333, 0.1169], ["Si", 0.5, 0.6667, 0.1169], ["Si", 0.5, 0.1667, 0.1169], ["Si", 0.6667, 0.5, 0.1169], ["Si", 0.8333, 0.8333, 0.1169], ["Si", 0.6667, 1.0, 0.1169], ["Si", 0.8333, 0.3333, 0.1169], ["Si", 0.0, 0.6667, 0.1169], ["Si", 0.0, 0.1667, 0.1169], ["C", 0.1667, 0.6667, 0.1315], ["C", 0.3333, 0.0, 0.1315], ["C", 0.1667, 0.1667, 0.1315], ["C", 0.3333, 0.5, 0.1315], ["C", 0.5, 0.8333, 0.1315], ["C", 0.5, 0.3333, 0.1315], ["C", 0.6667, 0.6667, 0.1315], ["C", 0.8333, 0.0, 0.1315], ["C", 0.6667, 0.1667, 0.1315], ["C", 0.8333, 0.5, 0.1315], ["C", 0.0, 0.8333, 0.1315], ["C", 0.0, 0.3333, 0.1315], ["Si", 0.1667, 0.6667, 0.1754], ["Si", 0.3333, 0.0, 0.1754], ["Si", 0.1667, 0.1667, 0.1754], ["Si", 0.3333, 0.5, 0.1754], ["Si", 0.5, 0.8333, 0.1754], ["Si", 0.5, 0.3333, 0.1754], ["Si", 0.6667, 0.6667, 0.1754], ["Si", 0.8333, 0.0, 0.1754], ["Si", 0.6667, 0.1667, 0.1754], ["Si", 0.8333, 0.5, 0.1754], ["Si", 0.0, 0.8333, 0.1754], ["Si", 0.0, 0.3333, 0.1754], ["C", 1.0, 0.5, 0.1898], ["C", 0.1667, 0.8333, 0.1898], ["C", 0.0, 0.0, 0.1898], ["C", 0.1667, 0.3333, 0.1898], ["C", 0.3333, 0.6667, 0.1898], ["C", 0.3333, 0.1667, 0.1898], ["C", 0.5, 0.5, 0.1898], ["C", 0.6667, 0.8333, 0.1898], ["C", 0.5, 1.0, 0.1898], ["C", 0.6667, 0.3333, 0.1898], ["C", 0.8333, 0.6667, 0.1898], ["C", 0.8333, 0.1667, 0.1898], ["Si", 1.0, 0.5, 0.2338], ["Si", 0.1667, 0.8333, 0.2338], ["Si", 0.0, 0.0, 0.2338], ["Si", 0.1667, 0.3333, 0.2338], ["Si", 0.3333, 0.6667, 0.2338], ["Si", 0.3333, 0.1667, 0.2338], ["Si", 0.5, 0.5, 0.2338], ["Si", 0.6667, 0.8333, 0.2338], ["Si", 0.5, 1.0, 0.2338], ["Si", 0.6667, 0.3333, 0.2338], ["Si", 0.8333, 0.6667, 0.2338], ["Si", 0.8333, 0.1667, 0.2338], ["C", 0.1667, 0.6667, 0.2484], ["C", 0.3333, 0.0, 0.2484], ["C", 0.1667, 0.1667, 0.2484], ["C", 0.3333, 0.5, 0.2484], ["C", 0.5, 0.8333, 0.2484], ["C", 0.5, 0.3333, 0.2484], ["C", 0.6667, 0.6667, 0.2484], ["C", 0.8333, 0.0, 0.2484], ["C", 0.6667, 0.1667, 0.2484], ["C", 0.8333, 0.5, 0.2484], ["C", 0.0, 0.8333, 0.2484], ["C", 0.0, 0.3333, 0.2484], ["H", 0.1667, 0.6667, 0.2733], ["H", 0.3333, 0.0, 0.2733], ["H", 0.1667, 0.1667, 0.2733], ["H", 0.3333, 0.5, 0.2733], ["H", 0.5, 0.8333, 0.2733], ["H", 0.5, 0.3333, 0.2733], ["H", 0.6667, 0.6667, 0.2733], ["H", 0.8333, 0.0, 0.2733], ["H", 0.6667, 0.1667, 0.2733], ["H", 0.8333, 0.5, 0.2733], ["H", 0.0, 0.8333, 0.2733], ["H", 0.0, 0.3333, 0.2733], ["Ti", 0.8518, 0.4616, 0.7088], ["O", 0.1446, 0.373, 0.8508], ["O", 0.5063, 0.0159, 0.9592], ["N", 0.8481, 0.6212, 0.8872], ["N", 0.4259, 0.4257, 0.7928], ["N", 0.3295, 0.1477, 0.9598], ["N", 0.6244, 0.4887, 0.7234], ["Ti", 0.0109, 0.5969, 0.8065], ["Zr", 0.8392, 0.0178, 0.7064], ["Ti", 0.0843, 0.4149, 0.7664], ["Ti", 0.559, 0.7302, 0.8713], ["N", 0.7465, 0.8336, 0.8978], ["O", 0.4387, 0.7352, 0.8345], ["N", 0.9545, 0.0708, 0.8433], ["N", 0.1727, 0.3604, 0.6769], ["N", 0.2776, 0.3316, 0.9018], ["O", 0.986, 0.9799, 0.6746], ["O", 0.494, 0.5065, 0.9603], ["O", 0.7179, 0.2884, 0.7289], ["Ti", 0.2064, 0.2756, 0.7143], ["O", 0.173, 0.3486, 0.9621], ["O", 0.9232, 0.947, 0.7811], ["O", 0.8264, 0.6708, 0.6722], ["N", 0.3766, 0.3044, 0.7368], ["Ti", 0.4752, 0.9204, 0.823], ["O", 0.3313, 0.6682, 0.6739], ["O", 0.0006, 0.505, 0.9618], ["Ti", 0.1048, 0.2178, 0.8745], ["O", 0.6666, 0.8378, 0.674], ["N", 0.157, 0.8342, 0.9605], ["O", 0.6257, 0.0827, 0.839], ["O", 0.6604, 0.6532, 0.7748], ["O", 0.6014, 0.2622, 0.7886], ["O", 0.1383, 0.8249, 0.6731], ["O", 0.0209, 0.1578, 0.7275], ["O", 0.2616, 0.0652, 0.7901], ["O", 0.2045, 0.5703, 0.79], ["Zr", 0.8756, 0.0085, 0.9309], ["Zr", 0.2751, 0.9085, 0.7556], ["Ti", 0.5169, 0.2764, 0.7107], ["O", 0.0457, 0.0032, 0.902], ["O", 0.7148, 0.7595, 0.8394], ["Zr", 0.628, 0.5502, 0.8198], ["O", 0.0956, 0.2771, 0.7896], ["Ti", 0.8858, 0.8887, 0.8628], ["O", 0.5085, 0.8814, 0.8933], ["O", 0.6011, 0.3728, 0.8468], ["O", 0.0953, 0.6259, 0.8442], ["N", 0.1897, 0.8011, 0.9039], ["Ti", 0.0407, 0.7185, 0.8721], ["Ti", 0.0035, 0.8233, 0.6999], ["O", 0.0048, 0.4424, 0.7269], ["Ti", 0.4273, 0.3447, 0.8773], ["Ti", 0.734, 0.2542, 0.817], ["O", 0.8175, 0.6634, 0.9609], ["Ti", 0.929, 0.1015, 0.8008], ["O", 0.0181, 0.9997, 0.9615], ["O", 0.4612, 0.943, 0.7816], ["N", 0.3814, 0.0979, 0.9041], ["O", 0.4916, 0.9674, 0.675], ["Ti", 0.7506, 0.424, 0.88], ["O", 0.6469, 0.9867, 0.7273], ["N", 0.8524, 0.1705, 0.9582], ["Ti", 0.4172, 0.2366, 0.7757], ["O", 0.653, 0.3302, 0.9626], ["Zr", 0.302, 0.4973, 0.8234], ["N", 0.7775, 0.1397, 0.7866], ["Zr", 0.6763, 0.6254, 0.9268], ["O", 0.3613, 0.1989, 0.6776], ["N", 0.0346, 0.8549, 0.8456], ["O", 0.9633, 0.1992, 0.9035], ["O", 0.3217, 0.7875, 0.7262], ["O", 0.1188, 0.9268, 0.7309], ["Ti", 0.2078, 0.0158, 0.8326], ["N", 0.33, 0.943, 0.8425], ["O", 0.5153, 0.5236, 0.671], ["O", 0.143, 0.5, 0.9157], ["O", 0.8393, 0.151, 0.6738], ["N", 0.482, 0.6359, 0.9112], ["Ti", 0.2966, 0.4719, 0.9305], ["N", 0.6776, 0.8402, 0.9578], ["Ti", 0.1856, 0.9901, 0.932], ["Zr", 0.8789, 0.755, 0.7666], ["O", 0.9287, 0.6456, 0.7257], ["O", 0.8403, 0.6077, 0.8047], ["O", 0.6786, 0.3509, 0.6752], ["O", 0.8003, 0.3303, 0.9096], ["O", 0.2694, 0.1938, 0.8512], ["Ti", 0.162, 0.6749, 0.9408], ["N", 0.469, 0.5245, 0.8549], ["N", 0.4477, 0.1172, 0.7406], ["O", 0.828, 0.8202, 0.7213], ["O", 0.8443, 0.3825, 0.8462], ["N", 0.3341, 0.6848, 0.9582], ["Ti", 0.6338, 0.1248, 0.7559], ["O", 0.5836, 0.4074, 0.9068], ["N", 0.2478, 0.4535, 0.7337], ["O", 0.5234, 0.6816, 0.7221], ["Ti", 0.369, 0.9375, 0.8858], ["Ti", 0.9445, 0.3316, 0.9313], ["Ti", 0.1749, 0.5124, 0.6995], ["O", 0.9942, 0.504, 0.6738], ["Ti", 0.6561, 0.6447, 0.6992], ["O", 0.089, 0.7589, 0.7801], ["Ti", 0.4812, 0.8302, 0.7044], ["Ti", 0.5131, 0.8023, 0.9343], ["O", 0.9275, 0.4228, 0.7862], ["Ti", 0.4752, 0.5134, 0.7503], ["Ti", 0.4986, 0.1817, 0.9408]]}, "structure_after_r2scan": {"lattice_angstrom": [[9.228, 5.328, 0.0], [-9.228, 5.328, 0.0], [0.0, 0.0, 43.076]], "sites_fractional": [["Si", 0.9981, 0.4995, 0.6355], ["Si", 0.1635, 0.8316, 0.6358], ["Si", 0.9983, 0.9963, 0.6363], ["Si", 0.1665, 0.3352, 0.6371], ["Si", 0.3336, 0.6653, 0.6353], ["Si", 0.3387, 0.1718, 0.6393], ["Si", 0.501, 0.502, 0.6342], ["Si", 0.6661, 0.8331, 0.6356], ["Si", 0.4981, 0.9942, 0.6377], ["Si", 0.6687, 0.3354, 0.6373], ["Si", 0.8312, 0.6663, 0.6342], ["Si", 0.8338, 0.1641, 0.6368], ["C", 0.1666, 0.6661, 0.6218], ["C", 0.3335, 0.0012, 0.6238], ["C", 0.1678, 0.1665, 0.6241], ["C", 0.3321, 0.4989, 0.621], ["C", 0.4995, 0.8315, 0.6212], ["C", 0.5017, 0.3337, 0.622], ["C", 0.667, 0.6685, 0.6202], ["C", 0.8337, 0.999, 0.6215], ["C", 0.6655, 0.1652, 0.6235], ["C", 0.8331, 0.4998, 0.6213], ["C", 0.9992, 0.8328, 0.6206], ["C", 0.9989, 0.3326, 0.622], ["Si", 0.1666, 0.6665, 0.5777], ["Si", 0.3336, 0.0007, 0.5787], ["Si", 0.1672, 0.1667, 0.5787], ["Si", 0.3327, 0.4996, 0.5775], ["Si", 0.4999, 0.8329, 0.5776], ["Si", 0.5002, 0.3327, 0.5781], ["Si", 0.6668, 0.6674, 0.5771], ["Si", 0.8334, 0.9996, 0.5778], ["Si", 0.6662, 0.1662, 0.5786], ["Si", 0.833, 0.4995, 0.5776], ["Si", 0.9997, 0.8334, 0.5773], ["Si", 0.9998, 0.333, 0.578], ["C", 0.1667, 0.5, 0.5632], ["C", 0.3333, 0.8333, 0.5632], ["C", 0.1667, 1.0, 0.5632], ["C", 0.3333, 0.3333, 0.5632], ["C", 0.5, 0.6667, 0.5632], ["C", 0.5, 0.1667, 0.5632], ["C", 0.6667, 0.5, 0.5632], ["C", 0.8333, 0.8333, 0.5632], ["C", 0.6667, 1.0, 0.5632], ["C", 0.8333, 0.3333, 0.5632], ["C", 0.0, 0.6667, 0.5632], ["C", 0.0, 0.1667, 0.5632], ["Si", 0.1667, 0.5, 0.5193], ["Si", 0.3333, 0.8333, 0.5193], ["Si", 0.1667, 1.0, 0.5193], ["Si", 0.3333, 0.3333, 0.5193], ["Si", 0.5, 0.6667, 0.5193], ["Si", 0.5, 0.1667, 0.5193], ["Si", 0.6667, 0.5, 0.5193], ["Si", 0.8333, 0.8333, 0.5193], ["Si", 0.6667, 1.0, 0.5193], ["Si", 0.8333, 0.3333, 0.5193], ["Si", 0.0, 0.6667, 0.5193], ["Si", 0.0, 0.1667, 0.5193], ["C", 0.1667, 0.6667, 0.5046], ["C", 0.3333, 0.0, 0.5046], ["C", 0.1667, 0.1667, 0.5046], ["C", 0.3333, 0.5, 0.5046], ["C", 0.5, 0.8333, 0.5046], ["C", 0.5, 0.3333, 0.5046], ["C", 0.6667, 0.6667, 0.5046], ["C", 0.8333, 0.0, 0.5046], ["C", 0.6667, 0.1667, 0.5046], ["C", 0.8333, 0.5, 0.5046], ["C", 0.0, 0.8333, 0.5046], ["C", 0.0, 0.3333, 0.5046], ["Si", 0.1667, 0.6667, 0.4608], ["Si", 0.3333, 0.0, 0.4608], ["Si", 0.1667, 0.1667, 0.4608], ["Si", 0.3333, 0.5, 0.4608], ["Si", 0.5, 0.8333, 0.4608], ["Si", 0.5, 0.3333, 0.4608], ["Si", 0.6667, 0.6667, 0.4608], ["Si", 0.8333, 0.0, 0.4608], ["Si", 0.6667, 0.1667, 0.4608], ["Si", 0.8333, 0.5, 0.4608], ["Si", 0.0, 0.8333, 0.4608], ["Si", 0.0, 0.3333, 0.4608], ["C", 1.0, 0.5, 0.4463], ["C", 0.1667, 0.8333, 0.4463], ["C", 0.0, 0.0, 0.4463], ["C", 0.1667, 0.3333, 0.4463], ["C", 0.3333, 0.6667, 0.4463], ["C", 0.3333, 0.1667, 0.4463], ["C", 0.5, 0.5, 0.4463], ["C", 0.6667, 0.8333, 0.4463], ["C", 0.5, 1.0, 0.4463], ["C", 0.6667, 0.3333, 0.4463], ["C", 0.8333, 0.6667, 0.4463], ["C", 0.8333, 0.1667, 0.4463], ["Si", 1.0, 0.5, 0.4024], ["Si", 0.1667, 0.8333, 0.4024], ["Si", 0.0, 0.0, 0.4024], ["Si", 0.1667, 0.3333, 0.4024], ["Si", 0.3333, 0.6667, 0.4024], ["Si", 0.3333, 0.1667, 0.4024], ["Si", 0.5, 0.5, 0.4024], ["Si", 0.6667, 0.8333, 0.4024], ["Si", 0.5, 1.0, 0.4024], ["Si", 0.6667, 0.3333, 0.4024], ["Si", 0.8333, 0.6667, 0.4024], ["Si", 0.8333, 0.1667, 0.4024], ["C", 0.1667, 0.6667, 0.3877], ["C", 0.3333, 0.0, 0.3877], ["C", 0.1667, 0.1667, 0.3877], ["C", 0.3333, 0.5, 0.3877], ["C", 0.5, 0.8333, 0.3877], ["C", 0.5, 0.3333, 0.3877], ["C", 0.6667, 0.6667, 0.3877], ["C", 0.8333, 0.0, 0.3877], ["C", 0.6667, 0.1667, 0.3877], ["C", 0.8333, 0.5, 0.3877], ["C", 0.0, 0.8333, 0.3877], ["C", 0.0, 0.3333, 0.3877], ["H", 0.1667, 0.6667, 0.3629], ["H", 0.3333, 0.0, 0.3629], ["H", 0.1667, 0.1667, 0.3629], ["H", 0.3333, 0.5, 0.3629], ["H", 0.5, 0.8333, 0.3629], ["H", 0.5, 0.3333, 0.3629], ["H", 0.6667, 0.6667, 0.3629], ["H", 0.8333, 0.0, 0.3629], ["H", 0.6667, 0.1667, 0.3629], ["H", 0.8333, 0.5, 0.3629], ["H", 0.0, 0.8333, 0.3629], ["H", 0.0, 0.3333, 0.3629], ["Si", 0.997, 0.4984, 0.0008], ["Si", 0.1654, 0.8344, 0.0005], ["Si", 0.0032, 0.9996, 0.0006], ["Si", 0.1674, 0.3355, 0.0004], ["Si", 0.3342, 0.6692, 0.9997], ["Si", 0.3319, 0.1648, 0.0003], ["Si", 0.4985, 0.4995, 0.9992], ["Si", 0.669, 0.8339, 0.9988], ["Si", 0.5018, 0.0034, 0.999], ["Si", 0.6645, 0.3329, 0.0007], ["Si", 0.8303, 0.6659, 0.9995], ["Si", 0.836, 0.1663, 0.9986], ["C", 0.1658, 0.6663, 0.0143], ["C", 0.334, 0.9994, 0.0148], ["C", 0.1669, 0.168, 0.0145], ["C", 0.3341, 0.5024, 0.0143], ["C", 0.5018, 0.8359, 0.0134], ["C", 0.4978, 0.3333, 0.0147], ["C", 0.6651, 0.6661, 0.0142], ["C", 0.8353, 0.9997, 0.014], ["C", 0.6688, 0.1671, 0.0141], ["C", 0.8321, 0.5004, 0.0144], ["C", 0.998, 0.8317, 0.0147], ["C", 0.9997, 0.3336, 0.0146], ["Si", 0.1666, 0.6665, 0.0584], ["Si", 0.3337, 0.9999, 0.0584], ["Si", 0.1668, 0.1669, 0.0584], ["Si", 0.3337, 0.5007, 0.0582], ["Si", 0.5004, 0.8339, 0.0579], ["Si", 0.4992, 0.3333, 0.0583], ["Si", 0.6662, 0.6666, 0.0581], ["Si", 0.8334, 0.9997, 0.058], ["Si", 0.6671, 0.1664, 0.058], ["Si", 0.8329, 0.5, 0.0583], ["Si", 0.9992, 0.8327, 0.0584], ["Si", 0.9996, 0.3331, 0.0583], ["C", 0.1667, 0.5, 0.0729], ["C", 0.3333, 0.8333, 0.0729], ["C", 0.1667, 1.0, 0.0729], ["C", 0.3333, 0.3333, 0.0729], ["C", 0.5, 0.6667, 0.0729], ["C", 0.5, 0.1667, 0.0729], ["C", 0.6667, 0.5, 0.0729], ["C", 0.8333, 0.8333, 0.0729], ["C", 0.6667, 1.0, 0.0729], ["C", 0.8333, 0.3333, 0.0729], ["C", 0.0, 0.6667, 0.0729], ["C", 0.0, 0.1667, 0.0729], ["Si", 0.1667, 0.5, 0.1169], ["Si", 0.3333, 0.8333, 0.1169], ["Si", 0.1667, 1.0, 0.1169], ["Si", 0.3333, 0.3333, 0.1169], ["Si", 0.5, 0.6667, 0.1169], ["Si", 0.5, 0.1667, 0.1169], ["Si", 0.6667, 0.5, 0.1169], ["Si", 0.8333, 0.8333, 0.1169], ["Si", 0.6667, 1.0, 0.1169], ["Si", 0.8333, 0.3333, 0.1169], ["Si", 0.0, 0.6667, 0.1169], ["Si", 0.0, 0.1667, 0.1169], ["C", 0.1667, 0.6667, 0.1315], ["C", 0.3333, 0.0, 0.1315], ["C", 0.1667, 0.1667, 0.1315], ["C", 0.3333, 0.5, 0.1315], ["C", 0.5, 0.8333, 0.1315], ["C", 0.5, 0.3333, 0.1315], ["C", 0.6667, 0.6667, 0.1315], ["C", 0.8333, 0.0, 0.1315], ["C", 0.6667, 0.1667, 0.1315], ["C", 0.8333, 0.5, 0.1315], ["C", 0.0, 0.8333, 0.1315], ["C", 0.0, 0.3333, 0.1315], ["Si", 0.1667, 0.6667, 0.1754], ["Si", 0.3333, 0.0, 0.1754], ["Si", 0.1667, 0.1667, 0.1754], ["Si", 0.3333, 0.5, 0.1754], ["Si", 0.5, 0.8333, 0.1754], ["Si", 0.5, 0.3333, 0.1754], ["Si", 0.6667, 0.6667, 0.1754], ["Si", 0.8333, 0.0, 0.1754], ["Si", 0.6667, 0.1667, 0.1754], ["Si", 0.8333, 0.5, 0.1754], ["Si", 0.0, 0.8333, 0.1754], ["Si", 0.0, 0.3333, 0.1754], ["C", 1.0, 0.5, 0.1898], ["C", 0.1667, 0.8333, 0.1898], ["C", 0.0, 0.0, 0.1898], ["C", 0.1667, 0.3333, 0.1898], ["C", 0.3333, 0.6667, 0.1898], ["C", 0.3333, 0.1667, 0.1898], ["C", 0.5, 0.5, 0.1898], ["C", 0.6667, 0.8333, 0.1898], ["C", 0.5, 1.0, 0.1898], ["C", 0.6667, 0.3333, 0.1898], ["C", 0.8333, 0.6667, 0.1898], ["C", 0.8333, 0.1667, 0.1898], ["Si", 1.0, 0.5, 0.2338], ["Si", 0.1667, 0.8333, 0.2338], ["Si", 0.0, 0.0, 0.2338], ["Si", 0.1667, 0.3333, 0.2338], ["Si", 0.3333, 0.6667, 0.2338], ["Si", 0.3333, 0.1667, 0.2338], ["Si", 0.5, 0.5, 0.2338], ["Si", 0.6667, 0.8333, 0.2338], ["Si", 0.5, 1.0, 0.2338], ["Si", 0.6667, 0.3333, 0.2338], ["Si", 0.8333, 0.6667, 0.2338], ["Si", 0.8333, 0.1667, 0.2338], ["C", 0.1667, 0.6667, 0.2484], ["C", 0.3333, 0.0, 0.2484], ["C", 0.1667, 0.1667, 0.2484], ["C", 0.3333, 0.5, 0.2484], ["C", 0.5, 0.8333, 0.2484], ["C", 0.5, 0.3333, 0.2484], ["C", 0.6667, 0.6667, 0.2484], ["C", 0.8333, 0.0, 0.2484], ["C", 0.6667, 0.1667, 0.2484], ["C", 0.8333, 0.5, 0.2484], ["C", 0.0, 0.8333, 0.2484], ["C", 0.0, 0.3333, 0.2484], ["H", 0.1667, 0.6667, 0.2733], ["H", 0.3333, 0.0, 0.2733], ["H", 0.1667, 0.1667, 0.2733], ["H", 0.3333, 0.5, 0.2733], ["H", 0.5, 0.8333, 0.2733], ["H", 0.5, 0.3333, 0.2733], ["H", 0.6667, 0.6667, 0.2733], ["H", 0.8333, 0.0, 0.2733], ["H", 0.6667, 0.1667, 0.2733], ["H", 0.8333, 0.5, 0.2733], ["H", 0.0, 0.8333, 0.2733], ["H", 0.0, 0.3333, 0.2733], ["Ti", 0.8524, 0.4501, 0.7085], ["O", 0.1476, 0.3652, 0.8514], ["O", 0.5069, 0.0164, 0.9602], ["N", 0.8439, 0.6034, 0.8888], ["N", 0.4264, 0.4176, 0.7931], ["N", 0.3293, 0.1448, 0.9602], ["N", 0.6198, 0.4846, 0.7242], ["Ti", 0.0143, 0.589, 0.8053], ["Zr", 0.84, 0.013, 0.7058], ["Ti", 0.0797, 0.4001, 0.7663], ["Ti", 0.5572, 0.7224, 0.8716], ["N", 0.746, 0.824, 0.8982], ["O", 0.437, 0.729, 0.835], ["N", 0.9511, 0.0639, 0.8434], ["N", 0.1701, 0.3535, 0.6773], ["N", 0.2763, 0.3236, 0.9022], ["O", 0.9855, 0.9762, 0.6749], ["O", 0.4939, 0.5022, 0.961], ["O", 0.7163, 0.2846, 0.7296], ["Ti", 0.2052, 0.2681, 0.7143], ["O", 0.173, 0.3455, 0.9626], ["O", 0.9284, 0.9343, 0.7831], ["O", 0.8244, 0.6687, 0.6724], ["N", 0.3737, 0.2962, 0.7374], ["Ti", 0.4737, 0.9123, 0.8219], ["O", 0.3311, 0.6623, 0.6741], ["O", 0.9981, 0.4997, 0.962], ["Ti", 0.1056, 0.2093, 0.8753], ["O", 0.664, 0.8331, 0.6743], ["N", 0.1591, 0.831, 0.9605], ["O", 0.6291, 0.068, 0.8376], ["O", 0.6609, 0.6466, 0.7753], ["O", 0.5983, 0.248, 0.7899], ["O", 0.1382, 0.8209, 0.6735], ["O", 0.0203, 0.1512, 0.7284], ["O", 0.264, 0.0588, 0.7902], ["O", 0.198, 0.56, 0.7896], ["Zr", 0.8754, 0.0022, 0.9313], ["Zr", 0.2727, 0.9028, 0.7545], ["Ti", 0.5139, 0.2731, 0.7103], ["O", 0.0445, 0.9984, 0.9024], ["O", 0.7125, 0.7507, 0.8402], ["Zr", 0.6296, 0.5448, 0.8198], ["O", 0.0987, 0.2701, 0.7906], ["Ti", 0.8832, 0.882, 0.8627], ["O", 0.5042, 0.8713, 0.8948], ["O", 0.5967, 0.3696, 0.8477], ["O", 0.0885, 0.6111, 0.8436], ["N", 0.1814, 0.783, 0.9035], ["Ti", 0.0337, 0.7027, 0.8719], ["Ti", 0.9997, 0.8152, 0.6992], ["O", 0.0026, 0.4311, 0.7273], ["Ti", 0.4262, 0.3394, 0.8765], ["Ti", 0.7394, 0.2439, 0.8157], ["O", 0.8159, 0.6597, 0.9614], ["Ti", 0.9312, 0.0911, 0.8004], ["O", 0.0174, 0.9962, 0.9621], ["O", 0.4595, 0.9352, 0.7805], ["N", 0.3726, 0.0781, 0.9059], ["O", 0.4898, 0.9648, 0.6752], ["Ti", 0.7426, 0.4061, 0.8806], ["O", 0.646, 0.9795, 0.7268], ["N", 0.8552, 0.1664, 0.9589], ["Ti", 0.4172, 0.2291, 0.7761], ["O", 0.6496, 0.3271, 0.9632], ["Zr", 0.2995, 0.4882, 0.8227], ["N", 0.7801, 0.1271, 0.7849], ["Zr", 0.6744, 0.6127, 0.9275], ["O", 0.3587, 0.1943, 0.6778], ["N", 0.0341, 0.8476, 0.8475], ["O", 0.9641, 0.1938, 0.9042], ["O", 0.3223, 0.7817, 0.7263], ["O", 0.1104, 0.9158, 0.7315], ["Ti", 0.2066, 0.0051, 0.8329], ["N", 0.3309, 0.9366, 0.8429], ["O", 0.5116, 0.5175, 0.6714], ["O", 0.1422, 0.494, 0.9163], ["O", 0.8399, 0.1502, 0.6744], ["N", 0.4819, 0.6274, 0.9118], ["Ti", 0.2946, 0.4655, 0.9307], ["N", 0.6769, 0.8379, 0.9582], ["Ti", 0.1857, 0.986, 0.9328], ["Zr", 0.8788, 0.7454, 0.7658], ["O", 0.9251, 0.6346, 0.7253], ["O", 0.8422, 0.6003, 0.8046], ["O", 0.68, 0.3487, 0.6756], ["O", 0.7907, 0.3159, 0.9114], ["O", 0.2678, 0.1806, 0.8527], ["Ti", 0.1588, 0.6675, 0.9408], ["N", 0.4655, 0.5181, 0.855], ["N", 0.4486, 0.1139, 0.7405], ["O", 0.8254, 0.814, 0.7216], ["O", 0.8332, 0.3597, 0.8481], ["N", 0.3328, 0.679, 0.9586], ["Ti", 0.6312, 0.1126, 0.7552], ["O", 0.5749, 0.3906, 0.9076], ["N", 0.2461, 0.446, 0.734], ["O", 0.5212, 0.6756, 0.7226], ["Ti", 0.3608, 0.9204, 0.8863], ["Ti", 0.9425, 0.3237, 0.9315], ["Ti", 0.175, 0.5057, 0.6994], ["O", 0.9971, 0.5002, 0.6741], ["Ti", 0.652, 0.6397, 0.6991], ["O", 0.0922, 0.7547, 0.7802], ["Ti", 0.4802, 0.8253, 0.7035], ["Ti", 0.5107, 0.7927, 0.935], ["O", 0.923, 0.4067, 0.788], ["Ti", 0.4756, 0.5074, 0.7504], ["Ti", 0.4975, 0.1784, 0.9407]]}, "definitions": "The barrier for holes is the channel's valence edge less the insulator's, and that for electrons is the insulator's conduction edge less the channel's. By our own rule, the glass's valence edge passes over one filled level for every 20 anions, which in oxides usually puts it 0.2 to 0.7 eV under the highest, and with nitrogen can put it further. Its conduction edge passes over up to as many empty levels that are spread over fewer than ten atoms.", "run_times": ["r²SCAN and HSE06 on the channel's crystal (8 atoms): 8 s on 16 vCPUs (Intel Xeon).", "melt, quench and vibrations of the glass with PET-MAD, 6 runs (107 atoms): 1,417 to 2,162 s each on 4 vCPUs (AMD EPYC).", "r²SCAN relaxation of the glass in the DFT code, 6 runs (107 atoms): 285 to 845 s each on 16 vCPUs (Intel Xeon).", "levels of the glass in the DFT code, once with HSE06 and twice with dielectric-dependent PBE0, 6 runs (107 atoms): 449 to 634 s each on 16 vCPUs (Intel Xeon).", "melt and quench of the insulator on the channel with PET-MAD, 10 runs (277 atoms): 744 to 2,026 s each on 16 vCPUs (AMD EPYC).", "r²SCAN relaxation of the stack in the DFT code, 10 runs (373 atoms): 238 to 702 s each on 16 vCPUs (Intel Xeon)."]}